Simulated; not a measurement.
{"formula": "SiC", "space_group": "P3m1", "property": "elastic stiffness", "method": {"name": "r²SCAN, from the stresses under strains of about 1% with the atoms relaxed, at 0 K", "program": "dft", "known_error": "In our tests of r²SCAN on semiconductors and insulators without moments, the bulk modulus was typically 6% from the measured one (167 crystals), and the shear modulus 4%, mostly too high (57)."}, "notes": ["The constants are the independent ones, in Voigt's notation, with x along a and y in the plane of a and b.", "The first three moduli are a polycrystal's, as Hill's means of Reuss's and Voigt's bounds, and they give the sound speeds and the Debye temperature. The hydrostatic bulk modulus is a single crystal's, in the limit of zero pressure. The minimum conductivity is Cahill's estimate of what vibrations alone would carry in the same solid fully disordered, at high temperature, and isn't the crystal's.", "An elastically stable crystal can still have unstable vibrations.", "The remaining notes are on the crystal's structure and ground state.", "The gap in r²SCAN is typically 20 to 30% too narrow, by our tests."], "structure": {"cell": {"a": 3.079, "c": 90.638}, "sites": [["Si", "1a", 0, 0, 0], ["Si", "1a", 0, 0, 0.0556], ["Si", "1a", 0, 0, 0.1112], ["Si", "1a", 0, 0, 0.2222], ["Si", "1a", 0, 0, 0.2778], ["Si", "1a", 0, 0, 0.3889], ["Si", "1a", 0, 0, 0.4445], ["Si", "1a", 0, 0, 0.5556], ["Si", "1a", 0, 0, 0.6667], ["Si", "1a", 0, 0, 0.7223], ["Si", "1a", 0, 0, 0.8333], ["Si", "1a", 0, 0, 0.8889], ["Si", "1b", "1/3", "2/3", 0.0278], ["Si", "1b", "1/3", "2/3", 0.1389], ["Si", "1b", "1/3", "2/3", 0.1945], ["Si", "1b", "1/3", "2/3", 0.3056], ["Si", "1b", "1/3", "2/3", 0.3612], ["Si", "1b", "1/3", "2/3", 0.4722], ["Si", "1b", "1/3", "2/3", 0.5278], ["Si", "1b", "1/3", "2/3", 0.6111], ["Si", "1b", "1/3", "2/3", 0.6945], ["Si", "1b", "1/3", "2/3", 0.7778], ["Si", "1b", "1/3", "2/3", 0.8611], ["Si", "1b", "1/3", "2/3", 0.9445], ["Si", "1c", "2/3", "1/3", 0.0834], ["Si", "1c", "2/3", "1/3", 0.1667], ["Si", "1c", "2/3", "1/3", 0.25], ["Si", "1c", "2/3", "1/3", 0.3334], ["Si", "1c", "2/3", "1/3", 0.4167], ["Si", "1c", "2/3", "1/3", 0.5], ["Si", "1c", "2/3", "1/3", 0.5833], ["Si", "1c", "2/3", "1/3", 0.6389], ["Si", "1c", "2/3", "1/3", 0.75], ["Si", "1c", "2/3", "1/3", 0.8056], ["Si", "1c", "2/3", "1/3", 0.9167], ["Si", "1c", "2/3", "1/3", 0.9723], ["C", "1a", 0, 0, 0.0208], ["C", "1a", 0, 0, 0.0764], ["C", "1a", 0, 0, 0.132], ["C", "1a", 0, 0, 0.2431], ["C", "1a", 0, 0, 0.2987], ["C", "1a", 0, 0, 0.4097], ["C", "1a", 0, 0, 0.4653], ["C", "1a", 0, 0, 0.5764], ["C", "1a", 0, 0, 0.6875], ["C", "1a", 0, 0, 0.7431], ["C", "1a", 0, 0, 0.8542], ["C", "1a", 0, 0, 0.9098], ["C", "1b", "1/3", "2/3", 0.0487], ["C", "1b", "1/3", "2/3", 0.1597], ["C", "1b", "1/3", "2/3", 0.2153], ["C", "1b", "1/3", "2/3", 0.3264], ["C", "1b", "1/3", "2/3", 0.382], ["C", "1b", "1/3", "2/3", 0.4931], ["C", "1b", "1/3", "2/3", 0.5487], ["C", "1b", "1/3", "2/3", 0.632], ["C", "1b", "1/3", "2/3", 0.7154], ["C", "1b", "1/3", "2/3", 0.7987], ["C", "1b", "1/3", "2/3", 0.882], ["C", "1b", "1/3", "2/3", 0.9654], ["C", "1c", "2/3", "1/3", 0.1043], ["C", "1c", "2/3", "1/3", 0.1876], ["C", "1c", "2/3", "1/3", 0.2709], ["C", "1c", "2/3", "1/3", 0.3543], ["C", "1c", "2/3", "1/3", 0.4376], ["C", "1c", "2/3", "1/3", 0.5209], ["C", "1c", "2/3", "1/3", 0.6042], ["C", "1c", "2/3", "1/3", 0.6598], ["C", "1c", "2/3", "1/3", 0.7708], ["C", "1c", "2/3", "1/3", 0.8264], ["C", "1c", "2/3", "1/3", 0.9375], ["C", "1c", "2/3", "1/3", 0.9931]], "relaxed_in": "r²SCAN", "starting_structure": "a measured one from the Crystallography Open Database"}, "values": {"bulk_modulus_GPa": 228, "shear_modulus_GPa": 203, "young_modulus_GPa": 469, "poisson_ratio": 0.16, "elastically_stable": true, "elastic_constants_GPa": {"C11": 523, "C12": 110, "C13": 51.7, "C33": 575, "C44": 175, "C14": -0.1}, "density_g_per_cm3": 3.22, "hydrostatic_bulk_modulus_GPa": 228, "bulk_modulus_bounds_GPa": [228, 228], "shear_modulus_bounds_GPa": [200, 205], "universal_anisotropy_index": 0.11, "bulk_over_shear_modulus": 1.12, "young_moduli_along_x_y_z_GPa": [497, 497, 567], "linear_compressibilities_along_x_y_z_per_TPa": [1.46, 1.46, 1.48], "longitudinal_sound_speed_km_per_s": 12.4, "transverse_sound_speed_km_per_s": 7.93, "mean_sound_speed_km_per_s": 8.72, "debye_temperature_K": 1191, "minimum_lattice_thermal_conductivity_W_per_m_K": 3.3}, "measured": ["Measured on SiC (3C, F-43m): Debye temperature 1200 K (300 K).", "Measured on SiC (phase not stated): Debye temperature 1200 K (298 K).", "Measured on SiC (phase not stated): Poisson's ratio 0.19 (bulk value).", "Measured on SiC (phase not stated): Poisson's ratio 0.14 (ceramic).", "Measured on SiC (P63mc): Poisson's ratio 0.17 (ceramic, X-ray elastic constant from (2.0.15) plane, sintered, textured, X-ray diffraction under bending).", "Measured on SiC (phase not stated): Young's modulus 440 GPa (ceramic, fully dense).", "Measured on SiC (phase not stated): Young's modulus 480 GPa (fibre).", "Measured on SiC (4H, P63mc): Young's modulus 480 GPa (single crystal, 298 K, p-type layer, doubly-clamped beams, resonant beam frequency).", "Measured on SiC (3C, F-43m): bulk modulus 218 GPa (XRD).", "Measured on SiC (β (cubic), F-43m): bulk modulus 210 GPa.", "Measured on SiC (zinc-blende (B3, 3C), F-43m): bulk modulus 221 GPa (powder, 300 K, in situ synchrotron XRD).", "Measured on SiC (6H, P63mc): density 3.22 g/cm³ (ceramic, hot pressed, 92% 6H with minor other polytypes, minimal porosity).", "Measured on SiC (4H, P63mc): density 3.2 g/cm³.", "Measured on SiC (α (6H), P63mc): density 3.2 g/cm³.", "Measured on SiC (phase not stated): longitudinal speed of sound 13.06 km/s.", "Measured on SiC (phase not stated): longitudinal speed of sound 12000 m/s, or 12 km/s (ceramic, sintered, typical value).", "Measured on SiC (phase not stated): longitudinal speed of sound 11.94 km/s (typical polycrystalline ceramic, density 3.16 g/cm3).", "Measured on SiC (alpha, P63mc): shear modulus 186 GPa (293 K).", "Measured on SiC (phase not stated): shear modulus 192 GPa (ceramic, armour-grade tile, density 3.154 g/cm3, ultrasonic).", "Measured on SiC (phase not stated): shear modulus 181 GPa (ceramic, 99.99% purity).", "Measured on SiC (phase not stated): transverse speed of sound 7.5 km/s (ceramic, 298 K, hot-pressed).", "Measured on SiC (phase not stated): transverse speed of sound 7.22 km/s (ceramic, sintered, high density plate, ultrasound).", "Measured on SiC (phase not stated): transverse speed of sound 7.27 km/s (approximate)."], "ground_state": {"method": "r²SCAN", "program": "dft", "energy_above_hull_meV_per_atom": 0, "magnetic_order": "none"}, "run_times": {"this_property": ["r²SCAN relaxation in a fixed cell for the elastic constants, 5 runs (72 atoms, 100 k-points): from 42 s (2 steps) to 2.6 min (4 steps) on 16 vCPUs (AMD EPYC), summing to 8.6 min."]}}